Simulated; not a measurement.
{"series": "Permittivity and gap: perovskite AZrO₃ with 2 Bi for A and 1 A vacancy in 8 formula units, in the lowest arrangement found, stress-free", "what_changes": "A", "about": "These values are gathered from the members' own records, and the series may have further members that aren't given here. A pair of members is compared in the methods that have both. The methods disagree on it if two put it in opposite orders, each by more than any stated margin, and it's otherwise too close to tell if one is within that margin. Signs are counted likewise. A percentage is null where the mean size is within the margin. Agreement between methods doesn't show that they're right.", "quantities": [{"quantity": "1000 over the mean static permittivity", "methods_and_checks": ["DFT in VASP at 0 K, in small ordered cells, from structures that the learned potential PET-MAD proposed. Each functional has its own relaxations. A ferroelectric cell's permittivity is that of one frozen domain. So a dopant or strain that makes it more polar can lower it here, and yet raise it at room temperature, by bringing the Curie point nearer. No such permittivity has a check against measurements. Of the checks against measurements that bear on such cells, r²SCAN+rVV10 passed 2 and missed 1, as the members' records say. It missed the check of changes with doping and alloying. A doped cell is one arrangement in one shape of cell, either of which can decide the sign of a change."], "members": [{"member": "Ba", "note": "By formal charges, its ions' shifts give a polarisation in µC/cm² of 26.7 in r²SCAN+rVV10, 27.1 in PBEsol and 26.8 in the LDA. Its own record lists a doubt.", "r²SCAN+rVV10": 36.0, "PBEsol": 32.7, "LDA": 34.5}, {"member": "Sr", "note": "By formal charges, its ions' shifts give a polarisation in µC/cm² of 10 in r²SCAN+rVV10, 10.4 in PBEsol and 10.6 in the LDA. Its own record lists a doubt.", "r²SCAN+rVV10": 26.0, "PBEsol": 23.6, "LDA": 25.8}], "agreement": {"margin": 0.5, "all methods": {"on_each_member's_sign": {"agree": 2, "disagree": 0}, "on_each_pair's_order": {"agree": 1, "disagree": 0}}, "PBEsol against r²SCAN+rVV10": {"on_each_member's_sign": {"agree": 2, "disagree": 0}, "on_each_pair's_order": {"agree": 1, "disagree": 0}, "mean_difference": -2.85, "mean_absolute_difference_as_percent_of_the_mean_size": 9.2, "mean_absolute_difference_in_changes_between_members_as_percent_of_their_mean_size": 9.0}, "LDA against r²SCAN+rVV10": {"on_each_member's_sign": {"agree": 2, "disagree": 0}, "on_each_pair's_order": {"agree": 1, "disagree": 0}, "mean_difference": -0.85, "mean_absolute_difference_as_percent_of_the_mean_size": 2.7, "mean_absolute_difference_in_changes_between_members_as_percent_of_their_mean_size": 13.0}}}, {"quantity": "the permittivity between fields of ±1 MV/cm along the most polarisable axis", "methods_and_checks": ["DFT in VASP at 0 K, in small ordered cells, from structures that the learned potential PET-MAD proposed. Each functional has its own relaxations. For such cells it has no check against measurements. A doped cell is one arrangement in one shape of cell, either of which can decide the sign of a change."], "members": [{"member": "Ba", "note": "Its own record lists a doubt.", "r²SCAN+rVV10": 28.3, "PBEsol": 31.9, "LDA": 30.4}, {"member": "Sr", "note": "Its own record lists a doubt.", "r²SCAN+rVV10": 46.7, "PBEsol": 51.1, "LDA": 46.1}], "agreement": {"margin": 1.4, "all methods": {"on_each_member's_sign": {"agree": 2, "disagree": 0}, "on_each_pair's_order": {"agree": 1, "disagree": 0}}, "PBEsol against r²SCAN+rVV10": {"on_each_member's_sign": {"agree": 2, "disagree": 0}, "on_each_pair's_order": {"agree": 1, "disagree": 0}, "mean_difference": 4.0, "mean_absolute_difference_as_percent_of_the_mean_size": 10.7, "mean_absolute_difference_in_changes_between_members_as_percent_of_their_mean_size": 4.3}, "LDA against r²SCAN+rVV10": {"on_each_member's_sign": {"agree": 2, "disagree": 0}, "on_each_pair's_order": {"agree": 1, "disagree": 0}, "mean_difference": 0.75, "mean_absolute_difference_as_percent_of_the_mean_size": 3.6, "mean_absolute_difference_in_changes_between_members_as_percent_of_their_mean_size": 14.7}}}, {"quantity": "the gap, in eV", "methods_and_checks": ["DFT in VASP at 0 K, in small ordered cells, from structures that the learned potential PET-MAD proposed. Each functional has its own relaxations, but for the hybrids and any G₀W₀, which are on the r²SCAN+rVV10 structures. Of the checks against measurements that bear on such cells, HSE06 passed 1 and missed none, as the members' records say. A doped cell is one arrangement in one shape of cell, either of which can decide the sign of a change."], "members": [{"member": "Ba", "note": "Its own record lists a doubt.", "r²SCAN+rVV10": 3.99, "PBEsol": 3.48, "LDA": 3.53, "HSE06": 5.0, "dielectric-dependent hybrid": 5.31}, {"member": "Sr", "note": "Its own record lists a doubt.", "r²SCAN+rVV10": 3.97, "PBEsol": 3.45, "LDA": 3.39, "HSE06": 4.81, "dielectric-dependent hybrid": 5.16}], "agreement": {"margin": 0.02, "all methods": {"on_each_member's_sign": {"agree": 2, "disagree": 0}, "on_each_pair's_order": {"agree": 0, "disagree": 0, "too_close_to_tell": 1}}, "PBEsol against r²SCAN+rVV10": {"on_each_member's_sign": {"agree": 2, "disagree": 0}, "on_each_pair's_order": {"agree": 0, "disagree": 0, "too_close_to_tell": 1}, "mean_difference": -0.515, "mean_absolute_difference_as_percent_of_the_mean_size": 12.9, "mean_absolute_difference_in_changes_between_members_as_percent_of_their_mean_size": 50.0}, "LDA against r²SCAN+rVV10": {"on_each_member's_sign": {"agree": 2, "disagree": 0}, "on_each_pair's_order": {"agree": 0, "disagree": 0, "too_close_to_tell": 1}, "mean_difference": -0.52, "mean_absolute_difference_as_percent_of_the_mean_size": 13.1, "mean_absolute_difference_in_changes_between_members_as_percent_of_their_mean_size": 600.0}, "HSE06 against r²SCAN+rVV10": {"on_each_member's_sign": {"agree": 2, "disagree": 0}, "on_each_pair's_order": {"agree": 0, "disagree": 0, "too_close_to_tell": 1}, "mean_difference": 0.925, "mean_absolute_difference_as_percent_of_the_mean_size": 23.2, "mean_absolute_difference_in_changes_between_members_as_percent_of_their_mean_size": 850.0}, "dielectric-dependent hybrid against r²SCAN+rVV10": {"on_each_member's_sign": {"agree": 2, "disagree": 0}, "on_each_pair's_order": {"agree": 0, "disagree": 0, "too_close_to_tell": 1}, "mean_difference": 1.25, "mean_absolute_difference_as_percent_of_the_mean_size": 31.5, "mean_absolute_difference_in_changes_between_members_as_percent_of_their_mean_size": 650.0}}}]}